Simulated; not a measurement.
{"formula": "NaTlCdF6", "space_group": "P4_2nm", "property": "relaxed structure and formation energy", "method": {"name": "r²SCAN", "program": "our DFT code", "known_error": "On oxides and halides in our tests, it missed measured formation enthalpies by 0.07 eV per atom and volumes by 1% on average. Its competing phases and elements may have used any of our builds. Put on one zero, their energies agreed within 0.13 meV per atom in nine of ten, but about one magnetic run in fifty ended in another state."}, "notes": ["A learned potential took the relaxation's first steps, and DFT finished it. No distortion of lower symmetry was looked for, except any that an order of spins or orbitals brings, so the crystal may be unstable against one.", "The values with spin–orbit coupling rest on a further run, with no atom moved. All the others leave it out. In our tests on six compounds, our DFT code and VASP differed by 0.01 eV per atom on average in the coupling's effect on the formation energy.", "The hull is built from a list of measured and predicted phases of these elements, in the same method. Most of those were relaxed by a learned potential and then loosely by DFT, which in a few left the potential's cell as it was.", "Without spin–orbit coupling, which lowers free atoms of Tl, Pb, Bi and Po, the cohesive energy is too high.", "A label such as F1 counts that element's sites, in the structure's order.", "The formation energy is relative to bcc Na, hcp Tl, hcp Cd and F₂ molecules.", "Our list of phases has no other structure of this formula, so none was compared.", "The gap of a halide in r²SCAN is typically 25 to 35% too narrow, by our tests."], "values": {"formation_energy_eV_per_atom": -2.391, "energy_above_hull_meV_per_atom": 25, "cohesive_energy_eV_per_atom": 3.45, "band_gap_eV": 3.31, "gap_is_direct": false, "least_direct_gap_eV": 3.58, "density_g_per_cm3": 5.51, "volume_Å3_per_atom": 15.18, "magnetic_order": "none", "formation_energy_with_spin_orbit_eV_per_atom": -2.376, "band_gap_with_spin_orbit_eV": 3.29, "least_direct_gap_with_spin_orbit_eV": 3.54, "dimensions_of_bonding": 3, "is_polar": true, "nearest_neighbours_Å": {"Tl–F": 2.17, "Cd–F": 2.21, "Na–F": 2.25}, "neighbours": {"Na": "6 F (2 at 2.25, 2 at 2.29 and 2 at 2.30 Å) [NaF₆ octahedron, angles 75 to 104°]", "Tl": "6 F (2 at 2.17 and 4 at 2.18 Å) [TlF₆ octahedron, angles 78 to 101°]", "Cd": "6 F (2 at 2.21, 2 at 2.24 and 2 at 2.25 Å) [CdF₆ octahedron, angles 75 to 102°]", "F1": "1 Tl at 2.18 Å, 1 Na at 2.25 Å and 1 Cd at 2.25 Å", "F2": "1 Tl at 2.18 Å, 1 Cd at 2.21 Å and 1 Na at 2.30 Å", "F3": "1 Tl at 2.17 Å, 1 Cd at 2.24 Å and 1 Na at 2.29 Å"}, "shortest_distances_of_other_pairs_Å": {"Tl–Cd": 3.49, "Na–Cd": 3.49, "Na–Tl": 3.5}, "lowest_mixture_of_other_formulas": [{"formula": "NaTlF4", "space_group": "P4/mmm", "share_of_atoms": 0.667, "formation_energy_eV_per_atom": -2.377, "structure_is_by_analogy": true}, {"formula": "CdF2", "space_group": "Fm-3m", "share_of_atoms": 0.333, "formation_energy_eV_per_atom": -2.495, "structure_is_from": "the Materials Project"}], "energy_above_that_mixture_meV_per_atom": 25}, "structure": {"cell": {"a": 5.107, "c": 10.48}, "sites": [["Na", "2a", 0, 0, 0], ["Tl", "2a", 0, 0, 0.334], ["Cd", "2a", 0, 0, 0.6666], ["F", "4c", 0.1892, 0.1892, 0.4963], ["F", "4c", 0.1939, 0.1939, 0.1747], ["F", "4c", 0.1997, 0.1997, 0.8298]], "relaxed_in": "r²SCAN", "before_relaxation": {"source": "a calculated one from the Alexandria database", "space_group": "P4_2nm", "cell": {"a": 5.207, "c": 10.64}, "sites": [["Na", "2a", 0, 0, 0], ["Tl", "2a", 0, 0, 0.3345], ["Cd", "2a", 0, 0, 0.6673], ["F", "4c", 0.1881, 0.1881, 0.4964], ["F", "4c", 0.1941, 0.1941, 0.1758], ["F", "4c", 0.2011, 0.2011, 0.8295]]}}, "notes_on_the_results": {"notes": ["Through its 6 F, Na shares edges with 1 Tl and 1 Cd, and corners with 4 Tl and 4 Cd. Through its 6 F, Tl shares edges with 1 Na and 1 Cd, and corners with 4 Na and 4 Cd. Through its 6 F, Cd shares edges with 1 Na and 1 Tl, and corners with 4 Na and 4 Tl.", "No moments survive from a start with parallel spins.", "The band gap is indirect, from a point near k = (0.23, 0.23, 0) to Γ. The least direct gap lies at Γ. Here k is in the reciprocal axes of the conventional cell."]}, "run_times": {"relaxation_and_ground_state": ["The learned potential PET-MAD, first guess at the structure, which DFT may not use (18 atoms): 18 s on 4 vCPUs (Intel Xeon).", "Our DFT code, r²SCAN single point, 3 runs (18 atoms): from 11 s (32 k-points) to 40 s (150 k-points) on 4 vCPUs (Intel Xeon), summing to 76 s.", "Our DFT code, r²SCAN relaxation (18 atoms, 75 k-points, 4 steps): 5 s on 16 vCPUs (AMD EPYC).", "Our DFT code, r²SCAN single point with band energies (18 atoms, 75 k-points, bands at 44 k-points): 8 s on 16 vCPUs (AMD EPYC).", "Our DFT code, r²SCAN single point with band energies (18 atoms, 75 k-points, bands at 10 k-points): 17 s on 4 vCPUs (Intel Xeon).", "Our DFT code, r²SCAN+SOC single point with band energies (18 atoms, 32 k-points, bands at 13 k-points): 10 s on 16 vCPUs (AMD EPYC).", "Together these used 14 vCPU-minutes."]}}